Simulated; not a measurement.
{"series": "Ions by the loss of Cl from MCl(NMe3), in the gas", "what_changes": "the central atom, M", "about": "These values are gathered from the members' own records, and the series may have further members that aren't given here. A pair of members is compared in the methods that have both. The methods disagree on it if two put it in opposite orders, each by more than any stated margin, and it's otherwise too close to tell if one is within that margin. Signs are counted likewise. A percentage is null where the mean size is within the margin. Agreement between methods doesn't show that they're right.", "quantities": [{"quantity": "the threshold at 0 K of dissociative attachment, with the electron on what is lost, in eV", "methods_and_checks": ["A threshold is the least energy that an electron has to bring for the parts at rest, with no barrier or resonance calculated, and a negative one means that the step gives out energy. Single points in PySCF, in a triple-zeta basis with diffuse functions (quadruple zeta for CCSD(T)), on ωB97X-D3(BJ) structures, with a shared spin–orbit shift and, unless the value is vertical, zero-point energy. A member may never have been made. Each ion has the lowest form that any start reached. Other isomers weren't searched for, and may lie lower. Thresholds of attachment aren't checked against measurements."], "members": [{"member": "e⁻ + CuCl(NMe3) → Cu(NMe3) + Cl⁻", "ωB97M-V": 1.45, "PBE0-D3(BJ)": 1.4, "r²SCAN-D4": 1.46, "B2GP-PLYP-D3(BJ)": 1.52, "CCSD(T)": 1.58}, {"member": "e⁻ + BCl(NMe3) → B(NMe3) + Cl⁻", "ωB97M-V": 1.36, "PBE0-D3(BJ)": 1.27, "r²SCAN-D4": 1.2, "B2GP-PLYP-D3(BJ)": 1.27, "CCSD(T)": 1.31}, {"member": "e⁻ + AlCl(NMe3) → Al(NMe3) + Cl⁻", "ωB97M-V": 1.74, "PBE0-D3(BJ)": 1.53, "r²SCAN-D4": 1.54, "B2GP-PLYP-D3(BJ)": 1.63, "CCSD(T)": 1.64}, {"member": "e⁻ + GaCl(NMe3) → Ga(NMe3) + Cl⁻", "ωB97M-V": 1.29, "PBE0-D3(BJ)": 1.25, "r²SCAN-D4": 1.26, "B2GP-PLYP-D3(BJ)": 1.3, "CCSD(T)": 1.28}, {"member": "e⁻ + InCl(NMe3) → In(NMe3) + Cl⁻", "ωB97M-V": 1.05, "PBE0-D3(BJ)": 1.02, "r²SCAN-D4": 1.04, "B2GP-PLYP-D3(BJ)": 1.08, "CCSD(T)": 1.06}], "agreement": {"margin": 0.05, "all methods": {"on_each_member's_sign": {"agree": 5, "disagree": 0}, "on_each_pair's_order": {"agree": 9, "disagree": 1}}, "PBE0-D3(BJ) against ωB97M-V": {"on_each_member's_sign": {"agree": 5, "disagree": 0}, "on_each_pair's_order": {"agree": 9, "disagree": 0, "too_close_to_tell": 1}, "mean_difference": -0.084, "mean_absolute_difference_as_percent_of_the_mean_size": 6.1, "mean_absolute_difference_in_changes_between_members_as_percent_of_their_mean_size": 26.6}, "r²SCAN-D4 against ωB97M-V": {"on_each_member's_sign": {"agree": 5, "disagree": 0}, "on_each_pair's_order": {"agree": 9, "disagree": 1}, "mean_difference": -0.078, "mean_absolute_difference_as_percent_of_the_mean_size": 6.0, "mean_absolute_difference_in_changes_between_members_as_percent_of_their_mean_size": 37.0}, "B2GP-PLYP-D3(BJ) against ωB97M-V": {"on_each_member's_sign": {"agree": 5, "disagree": 0}, "on_each_pair's_order": {"agree": 9, "disagree": 0, "too_close_to_tell": 1}, "mean_difference": -0.018, "mean_absolute_difference_as_percent_of_the_mean_size": 4.5, "mean_absolute_difference_in_changes_between_members_as_percent_of_their_mean_size": 31.2}, "CCSD(T) against ωB97M-V": {"on_each_member's_sign": {"agree": 5, "disagree": 0}, "on_each_pair's_order": {"agree": 9, "disagree": 0, "too_close_to_tell": 1}, "mean_difference": -0.004, "mean_absolute_difference_as_percent_of_the_mean_size": 4.4, "mean_absolute_difference_in_changes_between_members_as_percent_of_their_mean_size": 33.8}}}, {"quantity": "the threshold at 0 K of dissociative ionisation, in eV", "methods_and_checks": ["A threshold is the least energy that an electron has to bring for the parts at rest, with no barrier or resonance calculated, and a negative one means that the step gives out energy. Single points in PySCF, in a triple-zeta basis with diffuse functions (quadruple zeta for CCSD(T)), on ωB97X-D3(BJ) structures, with a shared spin–orbit shift and, unless the value is vertical, zero-point energy. A member may never have been made. Each ion has the lowest form that any start reached. Other isomers weren't searched for, and may lie lower. The check that follows covers only the members that are marked as within it. On 16 measured thresholds of dissociative ionisation (of halomethanes, three hydrides and three carbonyls), ωB97M-V is off by a mean of 0.25 eV (2.1%), which passes the limit of 3% that was set beforehand, as do its trends."], "members": [{"member": "e⁻ + CuCl(NMe3) → Cu(NMe3)⁺ + Cl + 2 e⁻", "ωB97M-V": 10.5, "PBE0-D3(BJ)": 10.52, "r²SCAN-D4": 10.83, "B2GP-PLYP-D3(BJ)": 10.54, "CCSD(T)": 10.59}, {"member": "e⁻ + BCl(NMe3) → B(NMe3)⁺ + Cl + 2 e⁻", "ωB97M-V": 10.0, "PBE0-D3(BJ)": 10.13, "r²SCAN-D4": 10.22, "B2GP-PLYP-D3(BJ)": 9.94, "CCSD(T)": 9.95}, {"member": "e⁻ + AlCl(NMe3) → Al(NMe3)⁺ + Cl + 2 e⁻", "ωB97M-V": 9.72, "PBE0-D3(BJ)": 9.79, "r²SCAN-D4": 9.92, "B2GP-PLYP-D3(BJ)": 9.68, "CCSD(T)": 9.79}, {"member": "e⁻ + GaCl(NMe3) → Ga(NMe3)⁺ + Cl + 2 e⁻", "ωB97M-V": 9.54, "PBE0-D3(BJ)": 9.53, "r²SCAN-D4": 9.67, "B2GP-PLYP-D3(BJ)": 9.46, "CCSD(T)": 9.5}, {"member": "e⁻ + InCl(NMe3) → In(NMe3)⁺ + Cl + 2 e⁻", "ωB97M-V": 9.37, "PBE0-D3(BJ)": 9.31, "r²SCAN-D4": 9.46, "B2GP-PLYP-D3(BJ)": 9.24, "CCSD(T)": 9.3}], "agreement": {"margin": 0.05, "all methods": {"on_each_member's_sign": {"agree": 5, "disagree": 0}, "on_each_pair's_order": {"agree": 10, "disagree": 0}}, "PBE0-D3(BJ) against ωB97M-V": {"on_each_member's_sign": {"agree": 5, "disagree": 0}, "on_each_pair's_order": {"agree": 10, "disagree": 0}, "mean_difference": 0.03, "mean_absolute_difference_as_percent_of_the_mean_size": 0.6, "mean_absolute_difference_in_changes_between_members_as_percent_of_their_mean_size": 16.9}, "r²SCAN-D4 against ωB97M-V": {"on_each_member's_sign": {"agree": 5, "disagree": 0}, "on_each_pair's_order": {"agree": 10, "disagree": 0}, "mean_difference": 0.194, "mean_absolute_difference_as_percent_of_the_mean_size": 2.0, "mean_absolute_difference_in_changes_between_members_as_percent_of_their_mean_size": 21.0}, "B2GP-PLYP-D3(BJ) against ωB97M-V": {"on_each_member's_sign": {"agree": 5, "disagree": 0}, "on_each_pair's_order": {"agree": 10, "disagree": 0}, "mean_difference": -0.054, "mean_absolute_difference_as_percent_of_the_mean_size": 0.7, "mean_absolute_difference_in_changes_between_members_as_percent_of_their_mean_size": 14.0}, "CCSD(T) against ωB97M-V": {"on_each_member's_sign": {"agree": 5, "disagree": 0}, "on_each_pair's_order": {"agree": 10, "disagree": 0}, "mean_difference": 0.0, "mean_absolute_difference_as_percent_of_the_mean_size": 0.7, "mean_absolute_difference_in_changes_between_members_as_percent_of_their_mean_size": 16.2}}}, {"quantity": "the threshold at 0 K of dissociative attachment, with the electron on what remains, in eV", "methods_and_checks": ["A threshold is the least energy that an electron has to bring for the parts at rest, with no barrier or resonance calculated, and a negative one means that the step gives out energy. Single points in PySCF, in a triple-zeta basis with diffuse functions (quadruple zeta for CCSD(T)), on ωB97X-D3(BJ) structures, with a shared spin–orbit shift and, unless the value is vertical, zero-point energy. A member may never have been made. Each ion has the lowest form that any start reached. Other isomers weren't searched for, and may lie lower. Thresholds of attachment aren't checked against measurements."], "members": [{"member": "e⁻ + CuCl(NMe3) → Cu(NMe3)⁻ (as loosely held pieces) + Cl", "note": "Cu(NMe3)⁻ has 1 stretched or broken Cu–N bond (4.71 Å). Without the long bond, its pieces are Cu (Hirshfeld charge -0.87) and C3H9N (Hirshfeld charge -0.12). So this value isn't comparable with an intact ion's.", "ωB97M-V": 4.37, "PBE0-D3(BJ)": 4.22, "r²SCAN-D4": 4.44, "B2GP-PLYP-D3(BJ)": 4.46, "CCSD(T)": 4.51}, {"member": "e⁻ + InCl(NMe3) → In(NMe3)⁻ (as loosely held pieces) + Cl", "note": "In(NMe3)⁻ has 1 stretched or broken In–N bond (4.40 Å). Without the long bond, its pieces are In (Hirshfeld charge -0.89) and C3H9N (Hirshfeld charge -0.11). So this value isn't comparable with an intact ion's. In r²SCAN-D4 and B2GP-PLYP-D3(BJ) the first search's form of In(NMe3)⁻ is lower than the one given, by up to 0.06 eV.", "ωB97M-V": 4.62, "PBE0-D3(BJ)": 4.41, "r²SCAN-D4": 4.44, "B2GP-PLYP-D3(BJ)": 4.67, "CCSD(T)": 4.55}], "agreement": {"margin": 0.05, "all methods": {"on_each_member's_sign": {"agree": 2, "disagree": 0}, "on_each_pair's_order": {"agree": 0, "disagree": 0, "too_close_to_tell": 1}}, "PBE0-D3(BJ) against ωB97M-V": {"on_each_member's_sign": {"agree": 2, "disagree": 0}, "on_each_pair's_order": {"agree": 1, "disagree": 0}, "mean_difference": -0.18, "mean_absolute_difference_as_percent_of_the_mean_size": 4.0, "mean_absolute_difference_in_changes_between_members_as_percent_of_their_mean_size": 24.0}, "r²SCAN-D4 against ωB97M-V": {"on_each_member's_sign": {"agree": 2, "disagree": 0}, "on_each_pair's_order": {"agree": 0, "disagree": 0, "too_close_to_tell": 1}, "mean_difference": -0.055, "mean_absolute_difference_as_percent_of_the_mean_size": 2.8, "mean_absolute_difference_in_changes_between_members_as_percent_of_their_mean_size": 100.0}, "B2GP-PLYP-D3(BJ) against ωB97M-V": {"on_each_member's_sign": {"agree": 2, "disagree": 0}, "on_each_pair's_order": {"agree": 1, "disagree": 0}, "mean_difference": 0.07, "mean_absolute_difference_as_percent_of_the_mean_size": 1.6, "mean_absolute_difference_in_changes_between_members_as_percent_of_their_mean_size": 16.0}, "CCSD(T) against ωB97M-V": {"on_each_member's_sign": {"agree": 2, "disagree": 0}, "on_each_pair's_order": {"agree": 0, "disagree": 0, "too_close_to_tell": 1}, "mean_difference": 0.035, "mean_absolute_difference_as_percent_of_the_mean_size": 2.3, "mean_absolute_difference_in_changes_between_members_as_percent_of_their_mean_size": 84.0}}}]}